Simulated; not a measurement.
{"formula": "Si2Se", "space_group": "Cmcm", "property": "point defect", "of": {"defect": "Cl on Se's site"}, "method": {"name": "HSE06 supercell at one k-point, with the atoms held where r²SCAN+rVV10 left them after a search in PBEsol, and corrected for its size", "program": "VASP 6.6.1, with our DFT code for the band gap and the permittivities, and pydefect 0.10.1 for the correction", "known_error": "Twenty donors' levels were 0.13 eV from measured ones on average, but the eight deeper than 0.1 eV were 0.3 off and the worst 1.2; those tests had no host whose gap r²SCAN closes."}, "notes": ["Charges from +1 to −1 were calculated, in a supercell of 54 atoms whose images lie 10.8 Å apart. There, at one mean-value k-point, away from Γ, VASP relaxed eleven defect structures with PBEsol, and then, with r²SCAN+rVV10, the best at each charge that the defect held. A relaxation stops, often at its first step in the second functional, once it is predicted to gain under 4 meV more in the first or 8 meV in the second, and that gain is counted. One that runs out of steps may have up to 50 meV left. The size correction (after Kumagai and Oba) uses a static permittivity of 7.0 to 10.6 by axis, from our DFT code's perturbation theory with r²SCAN. That functional gives this crystal a direct gap of only 0.07 eV, so the permittivity is a rough one, from a coarse k-mesh that avoids the points of high symmetry.", "Only the nearest neighbours are listed, so longer bonds may be left out."], "caution": "Some of these results are doubtful; see the notes after them.", "structure": {"cell": {"a": 3.909, "b": 19.45, "c": 3.606}, "sites": [["Si", "4c", 0, 0.0371, 0.25], ["Si", "4c", 0, 0.6048, 0.25], ["Se", "4c", 0, 0.3201, 0.25]], "relaxed_in": "r²SCAN+rVV10", "starting_structure": "a calculated one from the Alexandria database"}, "values": {"host_band_gap_eV": 0.5, "stable_charges": [1, 0], "transition_levels": [{"charges": "+1/0", "above_valence_band_eV": 0.2, "below_conduction_band_eV": 0.3}]}, "ground_state": {"method": "r²SCAN+rVV10", "program": "our DFT code", "energy_above_hull_meV_per_atom": 53, "magnetic_order": "none"}, "notes_on_the_results": {"notes": ["VASP then ran HSE06 on three of the defect's structures and on the perfect cell, with the atoms held. Those are the states that were stable in r²SCAN or might become so, and the hybrid hasn't tested any other charge. The valence-band top is the perfect cell's highest level, moved by r²SCAN's step from its k-point to the true top, and the gap of 0.5 eV is HSE06's by our DFT code.", "As the Fermi level rises through the gap, the defect's charge goes from +1 to 0. (+1/0) lies 0.20 eV above the valence-band top and 0.30 eV below the conduction-band bottom. No negative state was found to be stable in the gap (though the crossing (0/−1) lies only 0.10 eV inside the conduction band).", "Counting from the valence-band top, the study from r²SCAN+rVV10's energies, in the same gap, has (+1/0) at 0.10 eV.", "At a charge of +1, it has 2 Si at 2.31 Å, where Se had 2 Si at 2.32 Å, and lies 0.3 Å off the site. At a charge of 0, with one unpaired electron and 56% of the atoms' spin on one Si, it has 1 Si at 2.10 Å, where Se had 2 Si at 2.32 Å (of which 1 Si is now 2.95 Å away), and lies 0.4 Å off the site.", "In r²SCAN+rVV10 the crystal's bands meet or nearly do, so its step to the valence-band top is rough.", "The remaining notes are on the crystal's structure and ground state.", "The ground state's bands, in r²SCAN+rVV10, touch or overlap only slightly, and that functional can close a real gap."]}, "run_times": {"this_property": ["Our DFT code, r²SCAN single point, 2 runs (6 atoms): 5 s (80 k-points) and 9 s (640 k-points) on 4 vCPUs (AMD EPYC).", "Our DFT code, r²SCAN single point with band energies (6 atoms, 320 k-points, bands at 288 k-points): 5 s on 16 vCPUs (AMD EPYC).", "Our DFT code, r²SCAN single point with band energies (6 atoms, 320 k-points, bands at 4 k-points): 6 s on 4 vCPUs (AMD EPYC).", "Our DFT code, HSE06 single point with band energies, 2 runs (6 atoms, 100 k-points): 16 s (bands at 1 k-point) and 37 s (bands at 4 k-points) on 16 vCPUs (AMD EPYC).", "Our DFT code, r²SCAN single point with band energies (6 atoms, 160 k-points, bands at 4 k-points): 11 s on 4 vCPUs (Intel Xeon Platinum 8124M).", "Our DFT code, r²SCAN DFPT permittivity and Born charges with their ground state (6 atoms, 60 k-points): 2.5 min on 4 vCPUs (Intel Xeon 6975P-C).", "Our DFT code, r²SCAN DFPT Γ-point phonons with their ground state (6 atoms, 60 k-points): 5.3 min on 4 vCPUs (Intel Xeon Platinum 8488C).", "pydefect, finite-size charge corrections, 12 runs: 1 to 4 s each on 4 vCPUs, summing to 34 s.", "Its runs, timed or not, include those on the perfect crystal, and the semilocal search for the defect's structures."]}}